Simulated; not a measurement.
{"formula": "CsK2PuCl5", "space_group": "Immm", "property": "band gap", "method": {"name": "HSE06, without phonons or spin–orbit coupling", "program": "dft", "known_error": "We have no test on such magnets, and in our tests on four magnetic dioxides of actinides HSE06 missed the measured gap by 0.3 eV on average."}, "notes": ["HSE06 with spin–orbit coupling isn't set up here for magnets.", "Spin–orbit coupling, which is left out, splits a partly filled f shell, and may change this gap markedly.", "Coordinates of k are in the reciprocal axes of the conventional cell.", "The remaining notes are on the crystal's structure and ground state.", "A partly filled 5f shell has several states in r²SCAN, and a calculation can end in one that is up to 0.1 eV per atom above the lowest, with another gap and another ranking of the magnetic orders. In our tests, r²SCAN's volumes for metals with moments on plutonium ran from 6% too small to 10% too large. In our tests, r²SCAN put plutonium's dihalides, Pu₂Cl₅ and Pu₂Br₅ 50 to 150 meV per atom below mixtures of the metal and the trihalide. That is doubtful, since a study of the phase diagram of Pu and PuCl₃ found no lower chloride (Los Alamos report LADC-5728).", "The ground state's moments on plutonium are the spins alone, without the orbital moments that spin–orbit coupling brings. The real moments on plutonium, and their order, may be quite different, and in many such metals they vanish.", "DFT can miss strong correlation in the 5f bands of plutonium, so the real states at the Fermi level may be quite different.", "Without a U, r²SCAN+rVV10 can turn an insulating oxide or halide with moments into a metal.", "r²SCAN+rVV10 can give a metal moments that are too large, or that the real one lacks, and can choose the wrong order."], "caution": "The crystal's structure or ground state is in some doubt; see the notes after the results.", "structure": {"cell": {"a": 5.401, "b": 7.557, "c": 15.167}, "sites": [["Cs", "2a", 0, 0, 0], ["K", "4j", 0.5, 0, 0.2949], ["Pu", "2c", 0.5, 0.5, 0], ["Cl", "2d", 0.5, 0, 0.5], ["Cl", "8l", 0, 0.2494, 0.362]], "relaxed_in": "r²SCAN+rVV10", "starting_structure": "a calculated one from the Alexandria database"}, "values": {"band_gap_eV": 0.82, "gap_type": "direct", "valence_top_at": "Γ", "conduction_bottom_at": "Γ", "least_direct_gap_eV": 0.82, "band_gap_with_spin_orbit_eV": null}, "ground_state": {"method": "r²SCAN+rVV10", "program": "dft", "energy_above_hull_meV_per_atom": 76, "band_gap_eV": 0.0, "band_gap_with_spin_orbit_eV": 0.0, "magnetic_order": "ferromagnetic", "kind_of_order_is_decided_in_this_method": false}, "notes_on_the_results": {"notes": ["Both edges belong to the majority spin.", "The valence bands are as high at the zone-boundary point k = (0, 0.5, 0.5), to within 0.01 eV.", "The structure was relaxed as a metal's, since r²SCAN+rVV10 leaves it no gap.", "The remaining notes are on the crystal's structure and ground state.", "The magnetic order is undecided, since the lowest states are too close to rank with confidence.", "Spin–orbit coupling takes the ground state's density of states at the Fermi level from 0.11 to 0.36 per eV per atom."]}, "run_times": {"this_property": ["HSE06 single point with band energies, 3 runs (9 atoms, 48 k-points, bands at 4 k-points, spin-polarised): 4.1 to 9.5 min each on 16 vCPUs, summing to 18 min.", "PBEsol+U single point, 2 runs (9 atoms, 9 k-points, spin-polarised): 7 to 8 s each on 4 vCPUs (Intel Xeon).", "PBEsol+U search for the lowest filling of the orbitals (9 atoms, 9 k-points, spin-polarised, light settings): 38 s on 4 vCPUs (Intel Xeon).", "Together these used 4.8 vCPU-hours."]}}